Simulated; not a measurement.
{"formula": "SnNb3O6", "space_group": "P6_3/mcm", "property": "shifts of the vibrations at Γ with pressure", "method": {"name": "harmonic modes at Γ, from force constants by perturbation theory in r²SCAN, in cells with 2% less and more volume, with the shape and atoms relaxed", "program": "The DFT code, with our own scripts for the modes and their slopes", "known_error": "In our only test on a metal, Sb, the slope was nearly twice the measured one, while in 14 insulators without moments, half of 62 measured slopes, all under 10 cm⁻¹ per GPa, were met within 0.4."}, "notes": ["A Grüneisen parameter is −d ln ν/d ln V, and a slope is that times the frequency over the bulk modulus, both at zero pressure and 0 K.", "A line whose frequency is imaginary or zero is given no shift.", "Under 50 cm⁻¹ neither a Grüneisen parameter nor a slope counts as a value, since a small error in the forces can change them much.", "In our tests, two codes' Grüneisen parameters differed by up to 0.15 for lines above 170 cm⁻¹, and mostly by up to 0.4 for those from 90 to 150, and none under 90 was compared. For a line near 90 cm⁻¹ that pressure softens fast, they were −5.9 and −4.4.", "In our tests on 20 non-magnetic metals in r²SCAN, 1.5 times the k-points along each axis changed the highest line's Grüneisen parameter by 3% or less in 18, and by 10 and 14% in the other two.", "A negative frequency is an imaginary one.", "The k-points can move a metal's low modes far: in our tests a denser mesh raised one by half in one metal, and made a large imaginary one real in another.", "Wavevectors q are in the reciprocal axes of the conventional cell.", "The values leave out spin–orbit coupling."], "caution": "Some of these results are doubtful; see the notes after them.", "values": {"highest_mode_slope_cm-1_per_GPa": 3.9, "highest_mode_gruneisen_parameter": 0.67, "least_gruneisen_parameter_of_modes_from_50_cm-1": -0.02, "modes": [{"frequency_cm-1": -40, "symmetry": "A2u", "allowed_in": "infrared", "gruneisen_parameter": null, "slope_cm-1_per_GPa": null, "kinetic_energy_and_motion": "Sn 68%, Nb 17%"}, {"frequency_cm-1": 33, "symmetry": "E2g", "allowed_in": "Raman", "gruneisen_parameter": null, "slope_cm-1_per_GPa": null, "kinetic_energy_and_motion": "Nb 75%, O 25%"}, {"frequency_cm-1": 38, "symmetry": "E2u", "allowed_in": "neither Raman nor infrared", "gruneisen_parameter": null, "slope_cm-1_per_GPa": null, "kinetic_energy_and_motion": "Sn 100%"}, {"frequency_cm-1": 39, "symmetry": "E1u", "allowed_in": "infrared", "gruneisen_parameter": null, "slope_cm-1_per_GPa": null, "kinetic_energy_and_motion": "Sn 75%, Nb 19%"}, {"frequency_cm-1": 69, "symmetry": "B1u", "allowed_in": "neither Raman nor infrared", "gruneisen_parameter": 14.1, "slope_cm-1_per_GPa": 8.4, "kinetic_energy_and_motion": "Sn 99%"}, {"frequency_cm-1": 109, "symmetry": "B2g", "allowed_in": "neither Raman nor infrared", "gruneisen_parameter": 2.1, "slope_cm-1_per_GPa": 2.0, "kinetic_energy_and_motion": "Nb 77%, O 23%"}, {"frequency_cm-1": 148, "symmetry": "E1u", "allowed_in": "infrared", "gruneisen_parameter": 2.3, "slope_cm-1_per_GPa": 2.9, "kinetic_energy_and_motion": "Nb 92%"}, {"frequency_cm-1": 150, "symmetry": "E2g", "allowed_in": "Raman", "gruneisen_parameter": 2.4, "slope_cm-1_per_GPa": 3.2, "kinetic_energy_and_motion": "Nb 93%"}, {"frequency_cm-1": 223, "symmetry": "B1g", "allowed_in": "neither Raman nor infrared", "gruneisen_parameter": 0.07, "slope_cm-1_per_GPa": 0.1, "kinetic_energy_and_motion": "Nb 89%"}, {"frequency_cm-1": 224, "symmetry": "A1u", "allowed_in": "neither Raman nor infrared", "gruneisen_parameter": 0.09, "slope_cm-1_per_GPa": 0.2, "kinetic_energy_and_motion": "Nb 89%"}, {"frequency_cm-1": 239, "symmetry": "B2g", "allowed_in": "neither Raman nor infrared", "gruneisen_parameter": 0.48, "slope_cm-1_per_GPa": 1.0, "kinetic_energy_and_motion": "Nb 85%"}, {"frequency_cm-1": 243, "symmetry": "A2u", "allowed_in": "infrared", "gruneisen_parameter": 0.54, "slope_cm-1_per_GPa": 1.1, "kinetic_energy_and_motion": "Nb 79%, O 15%"}, {"frequency_cm-1": 334, "symmetry": "E2g", "allowed_in": "Raman", "gruneisen_parameter": 0.64, "slope_cm-1_per_GPa": 1.8, "kinetic_energy_and_motion": "Nb 93%"}, {"frequency_cm-1": 335, "symmetry": "E1u", "allowed_in": "infrared", "gruneisen_parameter": 0.66, "slope_cm-1_per_GPa": 1.9, "kinetic_energy_and_motion": "Nb 93%"}, {"frequency_cm-1": 368, "symmetry": "E2u", "allowed_in": "neither Raman nor infrared", "gruneisen_parameter": 1.25, "slope_cm-1_per_GPa": 4.0, "kinetic_energy_and_motion": "O 100%; stretches Nb–O"}, {"frequency_cm-1": 408, "symmetry": "E1g", "allowed_in": "Raman", "gruneisen_parameter": 1.13, "slope_cm-1_per_GPa": 4.0, "kinetic_energy_and_motion": "O 100%; stretches Nb–O"}, {"frequency_cm-1": 419, "symmetry": "E2u", "allowed_in": "neither Raman nor infrared", "gruneisen_parameter": 0.61, "slope_cm-1_per_GPa": 2.2, "kinetic_energy_and_motion": "O 100%; stretches Nb–O"}, {"frequency_cm-1": 423, "symmetry": "E1u", "allowed_in": "infrared", "gruneisen_parameter": 0.15, "slope_cm-1_per_GPa": 0.5, "kinetic_energy_and_motion": "O 92%; stretches Nb–O"}, {"frequency_cm-1": 427, "symmetry": "E2g", "allowed_in": "Raman", "gruneisen_parameter": 0.23, "slope_cm-1_per_GPa": 0.9, "kinetic_energy_and_motion": "O 87%; stretches Nb–O"}, {"frequency_cm-1": 439, "symmetry": "E1g", "allowed_in": "Raman", "gruneisen_parameter": 1.07, "slope_cm-1_per_GPa": 4.0, "kinetic_energy_and_motion": "O 100%; stretches Nb–O"}, {"frequency_cm-1": 443, "symmetry": "A2g", "allowed_in": "neither Raman nor infrared", "gruneisen_parameter": 0.98, "slope_cm-1_per_GPa": 3.8, "kinetic_energy_and_motion": "O 100%; stretches Nb–O"}, {"frequency_cm-1": 443, "symmetry": "B1u", "allowed_in": "neither Raman nor infrared", "gruneisen_parameter": 0.53, "slope_cm-1_per_GPa": 2.0, "kinetic_energy_and_motion": "O 100%; stretches Nb–O"}, {"frequency_cm-1": 443, "symmetry": "B2u", "allowed_in": "neither Raman nor infrared", "gruneisen_parameter": 0.99, "slope_cm-1_per_GPa": 3.8, "kinetic_energy_and_motion": "O 100%; stretches Nb–O"}, {"frequency_cm-1": 444, "symmetry": "E1u", "allowed_in": "infrared", "gruneisen_parameter": 0.61, "slope_cm-1_per_GPa": 2.3, "kinetic_energy_and_motion": "O 76%, Nb 24%; stretches Nb–O"}, {"frequency_cm-1": 451, "symmetry": "E2g", "allowed_in": "Raman", "gruneisen_parameter": 0.56, "slope_cm-1_per_GPa": 2.2, "kinetic_energy_and_motion": "O 81%, Nb 19%; stretches Nb–O"}, {"frequency_cm-1": 452, "symmetry": "B1g", "allowed_in": "neither Raman nor infrared", "gruneisen_parameter": 0.94, "slope_cm-1_per_GPa": 3.7, "kinetic_energy_and_motion": "O 89%; stretches Nb–O"}, {"frequency_cm-1": 452, "symmetry": "A1u", "allowed_in": "neither Raman nor infrared", "gruneisen_parameter": 0.94, "slope_cm-1_per_GPa": 3.7, "kinetic_energy_and_motion": "O 89%; stretches Nb–O"}, {"frequency_cm-1": 453, "symmetry": "A2u", "allowed_in": "infrared", "gruneisen_parameter": 0.72, "slope_cm-1_per_GPa": 2.8, "kinetic_energy_and_motion": "O 81%, Nb 18%; stretches Nb–O"}, {"frequency_cm-1": 465, "symmetry": "A1g", "allowed_in": "Raman", "gruneisen_parameter": 0.61, "slope_cm-1_per_GPa": 2.5, "kinetic_energy_and_motion": "O 100%; stretches Nb–O"}, {"frequency_cm-1": 467, "symmetry": "E2u", "allowed_in": "neither Raman nor infrared", "gruneisen_parameter": 0.58, "slope_cm-1_per_GPa": 2.3, "kinetic_energy_and_motion": "O 100%; stretches Nb–O"}, {"frequency_cm-1": 470, "symmetry": "E1g", "allowed_in": "Raman", "gruneisen_parameter": 0.57, "slope_cm-1_per_GPa": 2.3, "kinetic_energy_and_motion": "O 100%; stretches Nb–O"}, {"frequency_cm-1": 475, "symmetry": "B2g", "allowed_in": "neither Raman nor infrared", "gruneisen_parameter": 0.78, "slope_cm-1_per_GPa": 3.2, "kinetic_energy_and_motion": "O 86%; stretches Nb–O"}, {"frequency_cm-1": 536, "symmetry": "E1u", "allowed_in": "infrared", "gruneisen_parameter": 0.19, "slope_cm-1_per_GPa": 0.9, "kinetic_energy_and_motion": "O 92%; stretches Nb–O"}, {"frequency_cm-1": 553, "symmetry": "B1u", "allowed_in": "neither Raman nor infrared", "gruneisen_parameter": -0.02, "slope_cm-1_per_GPa": -0.1, "kinetic_energy_and_motion": "O 99%; stretches Nb–O"}, {"frequency_cm-1": 560, "symmetry": "E2g", "allowed_in": "Raman", "gruneisen_parameter": 0.39, "slope_cm-1_per_GPa": 1.9, "kinetic_energy_and_motion": "O 93%; stretches Nb–O"}, {"frequency_cm-1": 602, "symmetry": "A2u", "allowed_in": "infrared", "gruneisen_parameter": 0.54, "slope_cm-1_per_GPa": 2.8, "kinetic_energy_and_motion": "O 69%, Nb 30%; stretches Nb–O"}, {"frequency_cm-1": 619, "symmetry": "A1g", "allowed_in": "Raman", "gruneisen_parameter": -0.02, "slope_cm-1_per_GPa": -0.1, "kinetic_energy_and_motion": "O 100%; stretches Nb–O"}, {"frequency_cm-1": 668, "symmetry": "B2g", "allowed_in": "neither Raman nor infrared", "gruneisen_parameter": 0.67, "slope_cm-1_per_GPa": 3.9, "kinetic_energy_and_motion": "O 76%, Nb 24%; stretches Nb–O"}], "bulk_modulus_GPa": 116, "percent_change_of_axes_for_1_percent_of_volume": {"a": 0.23, "c": 0.55}}, "structure": {"cell": {"a": 5.088, "c": 12.616}, "sites": [["Sn", "2b", 0, 0, 0], ["Nb", "2a", 0, 0, 0.25], ["Nb", "4c", "1/3", "2/3", 0.25], ["O", "12k", 0.3296, 0, 0.1511]], "relaxed_in": "r²SCAN", "starting_structure": "a guess, made by putting other elements into a known structure and scaling its cell"}, "ground_state": {"method": "r²SCAN", "program": "dft", "energy_above_hull_meV_per_atom": 202, "magnetic_order": "none"}, "notes_on_the_results": {"notes": ["In frozen waves, with the same functional and other k-points, the mode nearest to the one at 148 cm⁻¹ lies at 158, so that frequency is doubtful.", "If it's really a metal, free electrons largely hide the infrared lines.", "The lowest frequency is too near zero to tell whether the crystal would distort, since for such a vibration a real one under 57 cm⁻¹ can't be told from an imaginary one.", "Its harmonic spectrum, by frozen waves, has a mode of 50i cm⁻¹ at q = (1/4, 1/4, 0), so the crystal may distort at 0 K, and all of this is for the undistorted structure."]}, "run_times": {"this_property": ["r²SCAN relaxation in a fixed cell, 5 runs (20 atoms, 400 k-points): from 10 s (2 steps) to 29 s (1 step) on 16 vCPUs, summing to 1.8 min.", "r²SCAN DFPT Γ-point phonons with their ground state, 3 runs (20 atoms, 400 k-points): 30 to 45 min each on 16 vCPUs, summing to 1.9 h.", "Together these used 31 vCPU-hours."]}}